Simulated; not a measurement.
{"formula": "La2YB10O19", "space_group": "C2", "property": "relaxed structure and formation energy", "method": {"name": "r²SCAN", "program": "dft", "known_error": "On oxides and halides in our tests, it missed measured formation enthalpies by 0.07 eV per atom and volumes by 1% on average. Its competing phases and elements may have used any of our builds. Put on one zero, their energies agreed within 0.13 meV per atom in nine of ten, but about one magnetic run in fifty ended in another state."}, "notes": ["A learned potential took the relaxation's first steps, and DFT finished it. No distortion of lower symmetry was looked for, except any that an order of spins or orbitals brings, so the crystal may be unstable against one.", "The hull is built from a list of measured and predicted phases of these elements, in the same method. Most of those were relaxed by a learned potential and then loosely by DFT, which in a few left the potential's cell as it was.", "In our tests the cohesive energies of 22 transition metals missed by 0.4 eV per atom on average, and a compound carries its elements' errors in proportion.", "The states at the Fermi level are averaged over about 0.1 eV.", "A label such as B1 counts that element's sites, in the structure's order.", "Our list of phases has no other structure of this formula, so none was compared.", "Without a U, r²SCAN can turn an insulating oxide or halide with moments into a metal.", "r²SCAN can give a metal moments that are too large, or that the real one lacks, and can choose the wrong order."], "caution": "Some of these results are doubtful; see the notes after them.", "values": {"formation_energy_eV_per_atom": -2.874, "energy_above_hull_meV_per_atom": 66, "cohesive_energy_eV_per_atom": 6.87, "band_gap_eV": 0.0, "states_at_fermi_level_per_eV_per_atom": 0.18, "unenhanced_sommerfeld_coefficient_mJ_per_K2_per_mol_of_atoms": 0.44, "density_g_per_cm3": 3.88, "volume_Å3_per_atom": 10.42, "magnetic_order": "ferromagnetic", "kind_of_order_is_decided_in_this_method": false, "net_moment_μB_per_formula_unit": 1.0, "dimensions_of_bonding": 3, "is_polar": true, "nearest_neighbours_Å": {"B–O": 1.33, "La–O": 2.33, "Y–O": 2.33}, "neighbours": {"La": "10 O at 2.33 to 2.84 Å [1 more O at 3.38 Å]", "Y": "8 O at 2.33 to 2.63 Å", "B1 and B5": "3 O at 1.33 to 1.40 Å", "B2, B3 and B4": "4 O at 1.44 to 1.51 Å", "O1, O3 and O8": "2 B at 1.38 to 1.51 Å (120 to 142° apart) and 2 La at 2.69 to 2.84 Å", "O2": "2 B at 1.48 and 1.49 Å (117° apart), 1 Y at 2.37 Å and 1 La at 2.75 Å", "O4, O5 and O10": "2 B at 1.36 to 1.49 Å (115 to 122° apart) and 1 La at 2.55 to 2.67 Å", "O6 and O7": "2 B at 1.38 to 1.48 Å (119 to 125° apart) and 1 Y at 2.33 to 2.45 Å", "O9": "1 B at 1.33 Å, 1 La at 2.33 Å and 1 Y at 2.63 Å"}, "shortest_distances_of_other_pairs_Å": {"Y–B": 2.92, "La–B": 3.09, "La–Y": 3.96}, "lowest_mixture_of_other_formulas": [{"formula": "LaB5O9", "space_group": "P2_1/c", "share_of_atoms": 0.508, "formation_energy_eV_per_atom": -2.86, "structure_is_from": "the Materials Project"}, {"formula": "La4B14O27", "space_group": "C2/c", "share_of_atoms": 0.322, "formation_energy_eV_per_atom": -2.945, "structure_is_from": "the Materials Project"}, {"formula": "YBO3", "space_group": "Cmcm", "share_of_atoms": 0.156, "formation_energy_eV_per_atom": -3.377, "structure_is_from": "the Materials Project"}, {"formula": "B6O", "space_group": "R-3m", "share_of_atoms": 0.014, "formation_energy_eV_per_atom": -0.753, "structure_is_from": "the Materials Project"}], "energy_above_that_mixture_meV_per_atom": 66}, "structure": {"cell": {"a": 11.077, "b": 6.58, "c": 9.152, "beta": 91.1}, "sites": [["La", "4c", 0.1613, 0, 0.6399], ["Y", "2a", 0, 0.178, 0], ["B", "4c", 0.0407, 0.679, 0.3337], ["B", "4c", 0.068, 0.3107, 0.3753], ["B", "4c", 0.1121, 0.4412, 0.7715], ["B", "4c", 0.1768, 0.9937, 0.2934], ["B", "4c", 0.2376, 0.9883, 0.0284], ["O", "2b", 0, 0.2393, 0.5], ["O", "4c", 0.013, 0.2916, 0.7556], ["O", "4c", 0.0737, 0.8781, 0.3601], ["O", "4c", 0.0698, 0.6467, 0.7281], ["O", "4c", 0.1104, 0.5244, 0.3865], ["O", "4c", 0.1537, 0.0229, 0.1377], ["O", "4c", 0.1453, 0.4393, 0.9295], ["O", "4c", 0.1787, 0.1905, 0.3683], ["O", "4c", 0.1955, 0.014, 0.8921], ["O", "4c", 0.2133, 0.3803, 0.6823]], "relaxed_in": "r²SCAN", "before_relaxation": {"source": "a guess, made by putting other elements into another crystal's structure, and relaxing or resizing it with learned potentials", "space_group": "C2", "cell": {"a": 10.97, "b": 6.576, "c": 9.139, "beta": 91.73}, "sites": [["La", "4c", 0.1625, 0, 0.6371], ["Y", "2a", 0, 0.1858, 0], ["B", "4c", 0.0374, 0.6768, 0.3373], ["B", "4c", 0.0674, 0.3093, 0.3745], ["B", "4c", 0.1162, 0.4401, 0.7708], ["B", "4c", 0.1721, 0.9879, 0.2958], ["B", "4c", 0.2279, 0.9801, 0.0291], ["O", "2b", 0, 0.2378, 0.5], ["O", "4c", 0.0149, 0.2922, 0.7575], ["O", "4c", 0.0701, 0.8762, 0.3671], ["O", "4c", 0.0743, 0.6453, 0.726], ["O", "4c", 0.1105, 0.5226, 0.3865], ["O", "4c", 0.1421, 0.0051, 0.1385], ["O", "4c", 0.1516, 0.4415, 0.9311], ["O", "4c", 0.1787, 0.1879, 0.365], ["O", "4c", 0.1805, 0.0091, 0.8943], ["O", "4c", 0.2164, 0.3738, 0.6829]]}}, "notes_on_the_results": {"notes": ["Through its 10 O, La shares a face with 1 La, edges with 1 Y and 6 B, and corners with 2 La and 7 B. Through its 8 O, Y shares edges with 2 La and 4 B, and corners with 6 B. Through its 3 to 4 O, each B shares edges with 0 to 3 La and 0 to 1 Y, and corners with 0 to 3 La, 0 to 1 Y and 2 to 4 B (B–O–B 115 to 142°).", "The formation energy is relative to double hcp La, hcp Y (ferromagnetic in r²SCAN, unlike the real metal; the moments lower that metal by about 40 meV per Y atom), α-rhombohedral B and O₂ molecules.", "The relaxed crystal is itself among the listed phases, one built by analogy with a form of CaLa₂B₁₀O₁₉.", "The magnetic order is undecided, since the lowest states are too close to rank with confidence.", "Any gap is under 0.05 eV. Its Fermi level lies about 0.3 eV above a gap of about 5.8 eV, with 1 electron between them for every 32 atoms. A functional without exact exchange, or a high symmetry, can spread out a carrier that the real crystal traps."]}, "run_times": {"relaxation_and_ground_state": ["The learned potential PET-MAD, first guess at the structure, which DFT may not use (32 atoms): 20 s on 4 vCPUs (AMD EPYC).", "r²SCAN single point, 20 runs: from 9 s (32 atoms, 75 k-points, light settings) to 8.4 min (64 atoms, 144 k-points, spin-polarised) on 16 vCPUs (AMD EPYC), summing to 26 min.", "r²SCAN relaxation (32 atoms, 120 k-points, spin-polarised, 8 steps): 2.2 min on 16 vCPUs (AMD EPYC).", "r²SCAN single point with band energies, 2 runs (32 atoms, 288 k-points, spin-polarised): 88 s (bands at 11 k-points) and 2.4 min (bands at 187 k-points) on 16 vCPUs (AMD EPYC).", "Together these used 8.6 vCPU-hours."]}}